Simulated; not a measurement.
{"formula": "Ti3Zn2Al", "space_group": "P4/mmm", "property": "relaxed structure and formation energy", "method": {"name": "r²SCAN", "program": "dft", "known_error": "On alloys and other crystals with few anions or none in our tests, it missed measured formation enthalpies by 0.05 eV per atom and volumes by 1.5% on average. Its competing phases and elements may have used one too. Put on one zero, their energies agreed within 0.13 meV per atom in nine of ten, but about one magnetic run in fifty ended in another state."}, "notes": ["A learned potential took the relaxation's first steps, and DFT finished it. No distortion of lower symmetry was looked for, except any that an order of spins or orbitals brings, so the crystal may be unstable against one.", "The hull is built from a list of measured and predicted phases of these elements, in the same method. Most of those were relaxed by a learned potential and then loosely by DFT, which in a few left the potential's cell as it was.", "In our tests the cohesive energies of 22 transition metals missed by 0.4 eV per atom on average, and a compound carries its elements' errors in proportion.", "The states at the Fermi level are averaged over about 0.1 eV.", "A label such as Ti1 counts that element's sites, in the structure's order.", "The formation energy is relative to ω-Ti (lower in r²SCAN than its usual form), hcp Zn and fcc Al.", "Our list of phases has no other structure of this formula, so none was compared.", "r²SCAN can give a metal moments that are too large, or that the real one lacks, and can choose the wrong order."], "caution": "Some of these results are doubtful; see the notes after them.", "structure": {"cell": {"a": 2.799, "c": 11.959}, "sites": [["Ti", "1a", 0, 0, 0], ["Ti", "2g", 0, 0, 0.3267], ["Zn", "2h", 0.5, 0.5, 0.1636], ["Al", "1d", 0.5, 0.5, 0.5]], "relaxed_in": "r²SCAN", "before_relaxation": {"source": "a calculated one from the Open Quantum Materials Database", "space_group": "P4/mmm", "cell": {"a": 2.824, "c": 11.718}, "sites": [["Ti", "1a", 0, 0, 0], ["Ti", "2g", 0, 0, 0.3313], ["Zn", "2h", 0.5, 0.5, 0.165], ["Al", "1d", 0.5, 0.5, 0.5]]}}, "values": {"formation_energy_eV_per_atom": -0.325, "energy_above_hull_meV_per_atom": 1, "cohesive_energy_eV_per_atom": 3.76, "band_gap_eV": 0.0, "states_at_fermi_level_per_eV_per_atom": 0.4, "unenhanced_sommerfeld_coefficient_mJ_per_K2_per_mol_of_atoms": 0.94, "density_g_per_cm3": 5.34, "volume_Å3_per_atom": 15.62, "magnetic_order": "antiferromagnetic", "kind_of_order_is_decided_in_this_method": false, "net_moment_μB_per_formula_unit": 0.0, "dimensions_of_bonding": 3, "is_polar": false, "nearest_neighbours_Å": {"Ti–Zn": 2.78, "Al–Al": 2.8}, "neighbours": {"Ti1": "8 Zn at 2.78 Å and 4 Ti at 2.80 Å [cuboctahedron]", "Ti2": "4 Zn at 2.78 Å, 4 Ti at 2.80 Å and 4 Al at 2.87 Å [cuboctahedron]", "Zn": "8 Ti at 2.78 Å and 4 Zn at 2.80 Å [cuboctahedron]", "Al": "4 Al at 2.80 Å and 8 Ti at 2.87 Å [cuboctahedron]"}, "lowest_mixture_of_other_formulas": [{"formula": "Ti4Zn3Al", "space_group": "Pmmm", "share_of_atoms": 0.8, "formation_energy_eV_per_atom": -0.311, "structure_is_from": "Alexandria"}, {"formula": "Ti3ZnAl2", "space_group": "P4/mmm", "share_of_atoms": 0.2, "formation_energy_eV_per_atom": -0.388, "structure_is_from": "Alexandria"}], "energy_above_that_mixture_meV_per_atom": 1}, "notes_on_the_results": {"notes": ["The relaxed crystal is itself among the listed phases, one from OQMD.", "The magnetic order is undecided, since the lowest states are too close to rank with confidence.", "In its magnetic order, a distortion strains the crystal by up to 0.4% and shifts atoms by up to 0.02 Å, which is averaged out in the structure that is given."]}, "run_times": {"relaxation_and_ground_state": ["The learned potential PET-MAD, first guess at the structure, which DFT may not use (6 atoms): 17 s on 4 vCPUs (AMD EPYC).", "r²SCAN single point, 13 runs: from 9 s (6 atoms, 484 k-points, light settings) to 30 s (12 atoms, 256 k-points, spin-polarised, light settings) on 4 vCPUs (AMD EPYC), summing to 4.0 min.", "r²SCAN single point, 11 runs (spin-polarised): from 8 s (12 atoms, 256 k-points, light settings) to 55 s (24 atoms, 512 k-points) on 16 vCPUs, summing to 3.2 min.", "r²SCAN relaxation, 7 runs (spin-polarised): from 12 s (6 atoms, 972 k-points, 4 steps) to 1.7 min (24 atoms, 512 k-points, 5 steps) on 16 vCPUs (AMD EPYC), summing to 3.9 min.", "r²SCAN relaxation, 2 runs (spin-polarised, 5 steps): 47 s (12 atoms, 196 k-points) and 61 s (6 atoms, 392 k-points) on 16 vCPUs (AMD EPYC).", "r²SCAN single point with band energies (24 atoms, 512 k-points, bands at 133 k-points, spin-polarised): 95 s on 16 vCPUs (AMD EPYC).", "Together these used 3.1 vCPU-hours."]}}